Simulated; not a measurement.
{"formula": "EuTe", "space_group": "Fm-3m", "property": "the band gap in LAK, TASK, mTASK or HLE17, semilocal stand-ins for a hybrid", "method": {"name": "a meta-GGA made for gaps, starting from the crystal as relaxed in r²SCAN+rVV10", "program": "VASP 6.6.1", "settings": {"functional": "mTASK"}, "in_general": "Each meta-GGA is self-consistent on the ground state's structure and magnetic order, without spin–orbit coupling. In our tests against measured gaps, mean errors for s–p semiconductors and wide-gap insulators were: TASK +0.1 and −0.5 eV, mTASK +0.4 and +0.5, LAK −0.2 and −2.4, HLE17 −0.3 and −1.7, and r²SCAN −0.6 and −2.5. All were low for oxides with empty d shells, and TASK averaged −0.7 in oxides and fluorides. VASP gives the levels, and our own scripts find the band edges. Any check in GPAW calls Libxc through a wrapper of our own for LAK and HLE17, and makes some of its PAW files afresh.", "caveats": ["The ground state's runs didn't search the filling of the open d or f shell, so a state of lower energy, perhaps with a gap, may have been missed."]}, "structure": {"cell": {"a": 6.507}, "sites": [["Eu", "4a", 0, 0, 0], ["Te", "4b", 0.5, 0.5, 0.5]], "relaxed_in": "r²SCAN+rVV10", "starting_structure": "a measured one from the Crystallography Open Database"}, "values": {"band_gap_in_mTASK_in_eV": null, "excess_of_the_least_direct_gap_over_the_band_gap_in_mTASK_in_eV": null}, "notes_on_the_results": {"notes": ["Band gap in mTASK, by VASP, on the structure and in the magnetic order that r²SCAN+rVV10 gave: not settled, since the electrons did not reach self-consistency. VASP's last run ended with a residual of 0.117 in the density, where under 0.02 is needed."]}, "run_times": {"this_calculation": ["VASP, mTASK ground state and band-edge search, including its r²SCAN start, with its SCF unconverged (2 atoms, 7×7×7 k-mesh, spin-polarised): 20 min on 16 vCPUs (Intel Xeon)."]}}